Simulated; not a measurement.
{"material": "amorphous SiO₂/largely crystalline HfO₂ with an oxide layer of 50% Po and 50% Ta", "family": "dipole layers between amorphous silica and largely crystalline hafnia", "design": {"dopant": "Po", "codopant": "Ta", "share": 50}, "added_cations_1e14_per_cm2": {"Po": 3.63, "Ta": 3.63}, "method": "Learned potentials made this structure. NEP89 quenched the two films, and PET-MAD relaxed them, and then, with every mass set to 25 u, melted the middle of the stack at 5000 K, held it at 3200 K for 4.5 ps, cooled it to 1400 K in 9 ps and then to 100 K, and relaxed it. r²SCAN at 500 eV (PAW, Γ point, dipole correction) then relaxed it for up to 12 steps, towards 0.12 eV/Å. Atoms tagged 0 stayed where the potentials put them, and those tagged 2 moved as one body. The undoped stacks' and crystalline oxides' values were calculated beforehand in the DFT code, with the same PAW files. A threshold shift is the vacuum step of a blank, which is the same stack with a layer of HfO₂, less this stack's.", "check_against_measurements": "This method missed its check: for six elements, differences between mean shifts were 0.32 V off, where 0.25 was allowed and predicting no change gives 0.44. That supports a large change's direction, and not its size. The other quantities are unchecked. No measured shift was compared for Po.", "limits": "There is no silicon channel, gate metal or fixed charge, and the layer was put at the interface by hand. The potentials have no explicit long-range electrostatics. PET-MAD's energies favour large dipoles more than r²SCAN's do, so it probably exaggerates differences between layers. The slab's free faces can set its gap. The melt's height is fixed by an assumed volume for each oxide, which the added thickness mostly repeats.", "note": "This is one small glass. Its step scatters from glass to glass by 0.6 to 1.2 V, depending on the layer, so only the mean of many is a prediction. A state's shares are as the DFT code divides it among the atoms, and another division would give other shares.", "zero_of_the_shifts": "The blank only adds HfO₂ to HfO₂, which should shift nothing, yet its vacuum step lies 0.26 ± 0.05 V from that of the stack with no layer, for an unknown cause. So the zero of these shifts is unsure by about that much, and those from the blank were mostly more negative than the measured ones.", "threshold_shift_of_all_cells_V": {"mean": -0.796, "standard_error": 0.076, "cells": 125, "mean_from_the_stack_with_no_layer": -0.512}, "r2SCAN": {"vacuum_step_hafnia_less_silica_eV": -0.111, "slab_gap_eV": 2.786, "highest_filled_state_shares": {"O": 0.95, "Si": 0.0, "Hf": 0.04, "Po": 0.0, "Ta": 0.0}, "lowest_empty_state_shares": {"O": 0.46, "Si": 0.02, "Hf": 0.01, "Po": 0.44, "Ta": 0.07}, "threshold_shift_V": -1.178, "largest_force_left_eV_per_angstrom": 0.097, "dopants": {"Po": {"effective_coordination_number": 3.69, "oxygen_bond_angstrom": 2.078, "share_of_its_oxygens_on_Si": 0.24, "share_of_its_oxygens_on_Hf": 0.47}, "Ta": {"effective_coordination_number": 4.97, "oxygen_bond_angstrom": 1.939, "share_of_its_oxygens_on_Si": 0.22, "share_of_its_oxygens_on_Hf": 0.39}}, "Si_O_Si_bridges": 43, "oxygens_on_one_Si": 10, "O_O_bonds": 0}, "structure_from_the_learned_potentials": {"cell_angstrom": [10.5, 10.5, 30.0], "elements": "O O O Si O Si Si Si Si O O O Si O O Si O O Si O Si O O Si O Si O Si O Si O O O O O Si O O Si O Si O O O O O O Si O O O O O O O Si O Si Si Si Si O Si O O O O O Si O O O O Hf O Hf Hf O O O O O O O O O Hf Hf O O O Hf O Hf O O O O Hf O Hf O O O Hf O Hf Hf O O O O Hf Hf Hf O Hf Hf O Hf O O O Hf Hf Hf O O O Hf O Hf O O O O O O O O Hf O O O O Po O O O O O O O Po O Ta Ta Ta O O O Ta O O Po O O O Po O", "tags": "10100111100101111100001100001000111111010101001000010001111010110101010022122122122221112121112222212211211121221221111211112212122111212111122211111111111111111111111111", "positions_angstrom": [[3.048, 5.532, 10.247], [8.64, 5.703, 7.77], [2.061, 9.742, 9.34], [5.654, 4.928, 6.961], [6.681, 10.021, 9.07], [5.38, 0.386, 8.877], [0.523, 1.362, 11.586], [3.846, 6.752, 11.035], [1.737, 4.915, 9.481], [6.353, 4.644, 8.407], [8.553, 8.902, 7.652], [1.196, 2.004, 12.926], [1.719, 0.686, 8.751], [10.017, 8.203, 16.303], [1.843, 9.276, 17.223], [9.792, 9.1, 11.685], [8.423, 3.099, 14.322], [0.365, 10.289, 11.925], [2.967, 1.622, 6.182], [2.766, 3.223, 5.871], [8.082, 9.222, 9.15], [2.188, 3.916, 8.24], [7.466, 7.806, 9.851], [1.439, 2.523, 14.476], [8.873, 7.211, 5.623], [7.969, 4.474, 8.617], [9.904, 9.843, 5.611], [2.728, 4.519, 6.825], [7.775, 6.558, 12.152], [0.227, 0.651, 6.152], [0.451, 7.987, 6.993], [4.494, 1.259, 5.689], [5.624, 3.879, 15.643], [9.25, 9.596, 10.194], [8.522, 4.353, 10.107], [3.319, 8.82, 8.975], [1.456, 1.491, 10.189], [5.43, 6.407, 11.165], [8.563, 2.838, 6.229], [1.446, 1.385, 15.682], [8.208, 5.837, 6.2], [8.703, 9.082, 12.862], [2.876, 1.287, 7.776], [7.358, 0.669, 13.146], [8.455, 3.114, 7.843], [5.592, 3.574, 6.095], [3.025, 7.104, 12.363], [9.53, 8.482, 6.439], [0.432, 0.506, 7.768], [6.58, 5.996, 6.152], [1.726, 0.815, 5.49], [3.951, 8.176, 10.276], [4.114, 5.325, 7.086], [0.811, 6.047, 8.779], [7.326, 1.817, 5.814], [9.317, 6.41, 12.658], [6.301, 8.788, 12.041], [5.737, 8.116, 15.451], [6.726, 7.406, 11.25], [1.43, 6.865, 7.527], [7.186, 9.568, 13.164], [1.761, 5.754, 6.376], [9.778, 3.9, 11.04], [0.775, 4.084, 10.431], [8.563, 4.352, 5.544], [4.9, 0.955, 10.311], [5.712, 1.647, 7.928], [4.394, 9.762, 8.229], [5.797, 2.002, 6.357], [10.268, 7.527, 11.85], [2.737, 7.598, 8.157], [9.898, 2.016, 5.848], [8.153, 3.157, 22.696], [9.627, 10.156, 24.081], [7.791, 9.828, 19.488], [9.629, 3.156, 24.081], [1.79, 8.406, 22.978], [6.35, 8.292, 20.888], [0.423, 4.904, 24.449], [2.903, 6.656, 22.693], [2.761, 7.038, 16.105], [5.624, 6.658, 22.499], [8.482, 1.407, 24.51], [3.23, 4.906, 24.508], [8.151, 6.659, 22.697], [4.006, 1.83, 16.21], [5.388, 2.893, 20.345], [3.056, 4.895, 19.048], [0.422, 8.406, 24.452], [9.856, 5.124, 20.045], [5.622, 10.156, 22.5], [5.815, 10.152, 20.259], [4.415, 6.506, 18.763], [0.667, 6.815, 20.282], [0.376, 3.155, 22.493], [5.671, 1.406, 24.456], [2.905, 3.156, 22.693], [8.482, 8.408, 24.51], [4.376, 3.155, 24.083], [9.818, 7.829, 19.307], [7.04, 1.407, 22.985], [3.229, 1.407, 24.506], [9.588, 0.348, 15.037], [4.131, 1.114, 13.108], [7.041, 4.907, 22.983], [9.55, 10.356, 17.725], [5.773, 6.435, 20.3], [2.594, 10.45, 20.259], [0.374, 10.155, 22.494], [6.965, 4.783, 20.824], [0.374, 6.656, 22.494], [8.483, 4.909, 24.509], [3.393, 8.079, 17.824], [7.038, 8.407, 22.986], [1.792, 4.904, 22.978], [4.182, 3.056, 18.513], [0.418, 3.261, 20.393], [2.442, 2.246, 17.365], [1.755, 4.964, 20.816], [4.374, 10.156, 24.084], [1.737, 8.522, 20.824], [6.702, 6.909, 15.965], [1.474, 1.531, 20.921], [8.177, 4.736, 19.038], [1.791, 1.406, 22.977], [9.627, 6.656, 24.081], [1.534, 9.006, 14.51], [5.671, 4.905, 24.454], [9.276, 2.647, 19.459], [4.374, 6.655, 24.084], [5.626, 3.155, 22.499], [5.761, 2.267, 17.164], [2.915, 3.211, 14.302], [4.098, 9.251, 19.447], [3.229, 8.406, 24.505], [4.966, 8.686, 16.748], [0.422, 1.407, 24.449], [6.004, 0.761, 18.442], [4.437, 4.698, 20.529], [6.912, 1.437, 20.805], [8.134, 1.183, 18.727], [2.902, 10.156, 22.694], [8.151, 10.157, 22.697], [5.67, 8.406, 24.459], [4.604, 7.714, 14.356], [7.701, 5.229, 15.21], [6.075, 1.403, 15.177], [1.878, 6.588, 18.686], [0.498, 3.68, 15.118], [6.737, 9.16, 14.675], [4.276, 1.131, 20.634], [5.271, 3.408, 12.72], [6.76, 3.248, 18.739], [8.525, 8.491, 17.979], [9.267, 6.393, 14.294], [2.703, 7.544, 14.201], [0.473, 9.744, 16.024], [8.049, 1.428, 14.829], [9.773, 4.902, 12.282], [7.279, 6.505, 18.96], [8.62, 4.97, 16.992], [4.744, 2.653, 14.47], [2.67, 4.437, 16.875], [2.244, 0.772, 18.555], [1.092, 5.467, 16.083], [9.708, 2.293, 11.324], [1.501, 3.44, 18.771], [7.844, 1.806, 16.811], [3.982, 2.297, 11.546], [1.639, 5.962, 14.168]]}, "structure_after_r2SCAN": {"cell_angstrom": [10.5, 10.5, 30.0], "elements": "O O O Si O Si Si Si Si O O O Si O O Si O O Si O Si O O Si O Si O Si O Si O O O O O Si O O Si O Si O O O O O O Si O O O O O O O Si O Si Si Si Si O Si O O O O O Si O O O O Hf O Hf Hf O O O O O O O O O Hf Hf O O O Hf O Hf O O O O Hf O Hf O O O Hf O Hf Hf O O O O Hf Hf Hf O Hf Hf O Hf O O O Hf Hf Hf O O O Hf O Hf O O O O O O O O Hf O O O O Po O O O O O O O Po O Ta Ta Ta O O O Ta O O Po O O O Po O", "tags": "10100111100101111100001100001000111111010101001000010001111010110101010022122122122221112121112222212211211121221221111211112212122111212111122211111111111111111111111111", "positions_angstrom": [[3.089, 5.555, 10.226], [8.64, 5.703, 7.77], [2.148, 9.764, 9.346], [5.654, 4.928, 6.961], [6.681, 10.021, 9.07], [5.368, 0.361, 8.835], [0.522, 1.432, 11.535], [3.906, 6.804, 10.968], [1.766, 4.934, 9.479], [6.353, 4.644, 8.407], [8.553, 8.902, 7.652], [1.256, 2.12, 12.806], [1.719, 0.686, 8.751], [10.041, 8.412, 16.148], [1.877, 9.492, 17.075], [9.835, 9.174, 11.636], [8.434, 3.302, 14.068], [0.397, 10.364, 11.875], [2.967, 1.622, 6.182], [2.766, 3.223, 5.871], [8.082, 9.222, 9.15], [2.188, 3.916, 8.24], [7.501, 7.799, 9.842], [1.523, 2.7, 14.331], [8.873, 7.211, 5.623], [7.969, 4.474, 8.617], [9.904, 9.843, 5.611], [2.728, 4.519, 6.825], [7.828, 6.62, 12.17], [0.227, 0.651, 6.152], [0.451, 7.987, 6.993], [4.494, 1.259, 5.689], [5.745, 4.052, 15.37], [9.256, 9.654, 10.161], [8.535, 4.387, 10.1], [3.383, 8.834, 8.899], [1.429, 1.524, 10.136], [5.472, 6.43, 11.22], [8.563, 2.838, 6.229], [1.545, 1.565, 15.528], [8.208, 5.837, 6.2], [8.764, 9.15, 12.822], [2.876, 1.287, 7.776], [7.438, 0.787, 12.971], [8.455, 3.114, 7.843], [5.592, 3.574, 6.095], [3.029, 7.302, 12.204], [9.53, 8.482, 6.439], [0.432, 0.506, 7.768], [6.58, 5.996, 6.152], [1.726, 0.815, 5.49], [4.144, 8.161, 10.112], [4.114, 5.325, 7.086], [0.811, 6.047, 8.779], [7.326, 1.817, 5.814], [9.403, 6.505, 12.608], [6.374, 8.863, 11.984], [5.784, 8.295, 15.3], [6.764, 7.441, 11.256], [1.43, 6.865, 7.527], [7.256, 9.694, 13.072], [1.761, 5.754, 6.376], [9.8, 3.954, 11.026], [0.807, 4.092, 10.425], [8.563, 4.352, 5.544], [4.762, 0.876, 10.236], [5.712, 1.647, 7.928], [4.422, 9.757, 8.084], [5.797, 2.002, 6.357], [10.32, 7.608, 11.758], [2.737, 7.598, 8.157], [9.898, 2.016, 5.848], [8.275, 3.435, 22.47], [9.749, 10.434, 23.854], [7.926, 10.094, 19.304], [9.75, 3.434, 23.854], [1.911, 8.684, 22.751], [6.456, 8.559, 20.641], [0.545, 5.182, 24.222], [3.024, 6.934, 22.467], [2.816, 7.285, 15.942], [5.746, 6.936, 22.273], [8.604, 1.685, 24.283], [3.352, 5.184, 24.281], [8.273, 6.937, 22.471], [4.095, 2.043, 16.016], [5.486, 3.154, 20.158], [3.17, 5.146, 18.832], [0.544, 8.684, 24.225], [9.964, 5.395, 19.836], [5.744, 10.434, 22.274], [5.926, 10.42, 20.045], [4.506, 6.767, 18.566], [0.778, 7.075, 20.082], [0.498, 3.433, 22.266], [5.793, 1.684, 24.23], [3.027, 3.434, 22.466], [8.604, 8.686, 24.283], [4.498, 3.433, 23.857], [9.925, 8.11, 19.128], [7.162, 1.685, 22.758], [3.351, 1.685, 24.28], [9.68, 0.591, 14.816], [4.153, 1.128, 13.031], [7.163, 5.185, 22.757], [9.647, 10.61, 17.503], [5.884, 6.709, 20.078], [2.694, 10.716, 20.068], [0.495, 10.433, 22.268], [7.077, 5.061, 20.597], [0.496, 6.934, 22.268], [8.605, 5.187, 24.282], [3.458, 8.329, 17.67], [7.16, 8.685, 22.76], [1.914, 5.182, 22.751], [4.272, 3.282, 18.307], [0.526, 3.533, 20.177], [2.525, 2.493, 17.18], [1.874, 5.219, 20.582], [4.495, 10.434, 23.858], [1.862, 8.776, 20.586], [6.704, 7.029, 15.723], [1.6, 1.826, 20.686], [8.284, 4.961, 18.865], [1.912, 1.684, 22.751], [9.749, 6.934, 23.854], [1.561, 9.22, 14.361], [5.793, 5.183, 24.227], [9.366, 2.927, 19.25], [4.496, 6.933, 23.857], [5.748, 3.433, 22.273], [5.846, 2.486, 16.98], [3.005, 3.355, 14.059], [4.194, 9.529, 19.24], [3.351, 8.684, 24.279], [5.058, 8.88, 16.608], [0.544, 1.685, 24.222], [6.147, 0.965, 18.197], [4.554, 4.964, 20.305], [7.023, 1.714, 20.564], [8.264, 1.437, 18.504], [3.023, 10.434, 22.467], [8.273, 10.435, 22.47], [5.792, 8.684, 24.232], [4.641, 7.991, 14.187], [7.778, 5.374, 15.061], [6.154, 1.539, 15.013], [1.965, 6.819, 18.461], [0.614, 3.867, 14.987], [6.823, 9.351, 14.597], [4.389, 1.402, 20.413], [5.347, 3.366, 12.446], [6.845, 3.486, 18.527], [8.589, 8.714, 17.846], [9.394, 6.505, 14.231], [2.742, 7.783, 14.057], [0.494, 9.964, 15.908], [8.124, 1.632, 14.631], [9.839, 4.994, 12.228], [7.406, 6.772, 18.73], [8.701, 5.156, 16.827], [4.834, 2.772, 14.283], [2.817, 4.694, 16.648], [2.346, 1.021, 18.349], [1.202, 5.676, 15.922], [9.695, 2.347, 11.304], [1.564, 3.718, 18.518], [7.954, 2.079, 16.585], [3.94, 2.272, 11.472], [1.718, 6.162, 14.028]]}, "run_times": ["melt and quench of 2 cells with the learned potential PET-MAD, 64 runs (170 atoms): 2,126 to 9,686 s each on 4 vCPUs (AMD EPYC, Intel Xeon).", "r²SCAN relaxation, 126 runs (170 atoms): 477 to 2,727 s each on 16 vCPUs (AMD EPYC, Intel Xeon).", "HSE06 single point, 4 runs (170 atoms): 732 to 1,342 s each on 16 vCPUs (AMD EPYC, Intel Xeon)."]}